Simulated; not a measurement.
{"formula": "CaRhP", "space_group": "I4_1md", "property": "electric field gradients and quadrupole couplings", "method": {"name": "r²SCAN", "program": "dft", "known_error": "In our tests on 74 crystals, 83 quadrupole couplings of various elements lay typically 10% from the measured ones, and within 25% four times in five, though small ones can be far off."}, "notes": ["The gradients are for atoms at rest. Vzz is the tensor's principal value of largest size. A coupling is the size of eQVzz/h, for the isotope's tabulated quadrupole moment Q (Stone, IAEA, INDC(NDS)-0833, 2021)."], "caution": "Some of these results are doubtful; see the notes after them.", "structure": {"cell": {"a": 4.142, "c": 13.319}, "sites": [["Ca", "4a", 0, 0, 0], ["Rh", "4a", 0, 0, 0.4136], ["P", "4a", 0, 0, 0.5844]], "relaxed_in": "r²SCAN", "starting_structure": "a calculated one, made by putting other elements into a structure from the Materials Project or the Crystallography Open Database and relaxing it with the learned potential PET-OMat"}, "values": {"sites": {"Ca": {"Vzz_1e21_V_per_m2": -0.75, "asymmetry": 0.91, "Vzz_axis": "at right angles to c", "isotope": "43Ca", "quadrupole_coupling_size_MHz": 0.74, "highest_NQR_line_MHz": 0.145}, "Rh": {"Vzz_1e21_V_per_m2": -6.87, "asymmetry": 0.16}, "P": {"Vzz_1e21_V_per_m2": 1.35, "asymmetry": 0.78}}}, "ground_state": {"method": "r²SCAN", "program": "dft", "energy_above_hull_meV_per_atom": 34, "magnetic_order": "none"}, "notes_on_the_results": {"notes": ["At Rh and P, a coarser mesh of k-points may change the gradient by up to a quarter, or by 0.04 × 10²¹ V/m² where it is small.", "Where the asymmetry is near 1, Vzz's sign and axis say little.", "The remaining notes are on the crystal's structure and ground state.", "The crystal lies 34 meV per atom above another structure of this formula, one from OQMD in space group P2_13."]}, "run_times": {"this_property": ["r²SCAN single point with electric field gradients (6 atoms, 4,000 k-points): 15 s on 16 vCPUs (AMD EPYC).", "r²SCAN single point with electric field gradients (6 atoms, 1,728 k-points): 28 s on 4 vCPUs (AMD EPYC).", "Together these used 5.9 vCPU-minutes."]}}